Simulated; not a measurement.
{"formula": "Fr2PdI2Cl4", "space_group": "I4/mmm", "property": "band gap", "method": {"name": "HSE06, without phonons or spin–orbit coupling, but for the values that name the coupling", "program": "dft", "known_error": "We have no test on such crystals, and in our tests on nine compounds of Pd, Pt or Ir without moments, none an oxide, fluoride or chloride, HSE06 missed the measured gap by 0.3 eV on average, either way."}, "notes": ["The change that spin–orbit coupling makes to the gap is from HSE06 made self-consistent with it.", "Coordinates of k are in the reciprocal axes of the conventional cell.", "The remaining notes are on the crystal's structure and ground state.", "Nearly all the compounds of Fr from which the hull is built are copies of like elements' compounds, so a missing competing phase is likelier than usual."], "structure": {"cell": {"a": 8.172, "c": 8.862}, "sites": [["Fr", "4d", 0, 0.5, 0.25], ["Pd", "2a", 0, 0, 0], ["I", "4e", 0, 0, 0.3401], ["Cl", "8h", 0.2004, 0.2004, 0]], "relaxed_in": "r²SCAN+rVV10", "starting_structure": "a guess, made by putting other elements into another crystal's structure, with its cell estimated from like compounds, by learned potentials and a fit to DFT's volumes"}, "values": {"band_gap_eV": 1.61, "gap_type": "indirect", "valence_top_at": "Γ", "conduction_bottom_at": "zone-boundary point k = (0, 0, 1)", "least_direct_gap_eV": 1.77, "least_direct_gap_at": "zone-boundary point k = (0.5, 0.5, 0)", "band_gap_with_spin_orbit_eV": 1.36, "least_direct_gap_with_spin_orbit_eV": 1.61}, "ground_state": {"method": "r²SCAN+rVV10", "program": "dft", "energy_above_hull_meV_per_atom": 0, "band_gap_eV": 0.96, "band_gap_with_spin_orbit_eV": 0.74, "magnetic_order": "none"}, "run_times": {"this_property": ["HSE06 single point with band energies (9 atoms, 75 k-points, bands at 6 k-points): 33 s on 32 vCPUs (Intel Xeon).", "HSE06 single point (9 atoms, 16 k-points): 13 s on 16 vCPUs (Intel Xeon).", "HSE06+SOC single point (9 atoms, 16 k-points): 3.0 min on 32 vCPUs (Intel Xeon).", "Together these used 2.0 vCPU-hours."]}}